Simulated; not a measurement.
{"formula": "Cr2FeAl", "space_group": "F-43m", "property": "effective masses", "method": {"name": "r²SCAN without spin–orbit coupling or phonons, as the bare bands' conductivity masses, averaged over each edge's carriers at 300 K", "program": "The DFT code and BoltzTraP2 26.3.1", "known_error": "We have no test on magnets, whose masses depend strongly on the functional."}, "notes": ["The distance to the next band is the least at one k-point, among the states within 0.1 eV of the edge.", "A density-of-states mass is that of one band with both spins which would hold as many carriers.", "The moments are held in their order, which a real crystal may have lost at 300 K. Another order, even of nearly the same energy, can halve or double a heavy mass.", "Coordinates of k are in the reciprocal axes of the conventional cell.", "The remaining notes are on the crystal's structure and ground state.", "r²SCAN puts the magnetic metals Cr, Fe and Co too low in energy beside many of their compounds, so one that has been made can seem unstable, most of all where that element is among its competing phases.", "r²SCAN can choose the wrong magnetic order, or give one to a crystal that really has none."], "caution": "Some of these results are doubtful; see the notes after them.", "structure": {"cell": {"a": 5.863}, "sites": [["Cr", "4a", 0, 0, 0], ["Cr", "4c", 0.25, 0.25, 0.25], ["Fe", "4b", 0.5, 0.5, 0.5], ["Al", "4d", 0.75, 0.75, 0.75]], "relaxed_in": "r²SCAN", "starting_structure": "a calculated one from the Open Quantum Materials Database"}, "values": {"electron_mass_mₑ": 1.5, "electron_density_of_states_mass_mₑ": 2.7, "effective_density_of_conduction_states_at_300_K_per_cm3": 1.1e+20, "conduction_bottom_at": "L", "distance_to_the_next_conduction_band_of_its_spin_eV": 0.5, "distance_to_the_conduction_bottom_of_the_other_spin_eV": 0.47, "hole_mass_mₑ": 2.4, "hole_density_of_states_mass_mₑ": 8.0, "effective_density_of_valence_states_at_300_K_per_cm3": 5.7e+20, "valence_top_at": "near k = (0.57, 0.57, 0)", "distance_to_the_next_valence_band_of_its_spin_eV": 0.22, "distance_to_the_valence_top_of_the_other_spin_eV": 0.12}, "ground_state": {"method": "r²SCAN", "program": "dft", "energy_above_hull_meV_per_atom": 177, "magnetic_order": "ferrimagnetic"}, "notes_on_the_results": {"notes": ["HSE06 leaves no gap, so the real crystal may be a semimetal without these band edges.", "The remaining notes are on the crystal's structure and ground state.", "Calculated moments can open a gap as narrow as this crystal's in one that is really a metal, as r²SCAN's do in TaSe₂, though a real gap may also be wider."]}, "run_times": {"this_property": ["r²SCAN single point with band energies, 7 runs (4 atoms, 16×16×16 k-mesh, spin-polarised): from 25 s (bands at 45 k-points) to 51 s (bands at 320 k-points) on 4 vCPUs (Intel Xeon), summing to 4.0 min.", "BoltzTraP2, band interpolation and Boltzmann transport (4 atoms, 9 bands, 559 irreducible k-points): 48 s on 4 vCPUs (AMD EPYC).", "Together these used 19 vCPU-minutes."]}}